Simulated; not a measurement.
{"formula": "NbIrZn", "space_group": "P-62m", "property": "electric field gradients and quadrupole couplings", "method": {"name": "r²SCAN", "program": "dft", "known_error": "These runs use's own PAW data, which differ from the ground state's."}, "notes": ["The gradients are for atoms at rest. Vzz is the tensor's principal value of largest size. A coupling is the size of eQVzz/h, for the isotope's tabulated quadrupole moment Q (Stone, IAEA, INDC(NDS)-0833, 2021). A site's number counts its element's sites in the structure's order.", "Spin–orbit coupling is left out, which can move the gradients at and beside Ir. In our tests it moved some heavy elements' by next to nothing, and Bi's in Bi₂Se₃ by over half."], "caution": "Some of these results are doubtful; see the notes after them.", "structure": {"cell": {"a": 7.402, "c": 2.889}, "sites": [["Nb", "3f", 0.3674, 0, 0], ["Ir", "1a", 0, 0, 0], ["Ir", "2d", "1/3", "2/3", 0.5], ["Zn", "3g", 0.7054, 0, 0.5]], "relaxed_in": "r²SCAN", "starting_structure": "a calculated one from the Alexandria database"}, "values": {"sites": {"Nb": {"Vzz_1e21_V_per_m2": -4.43, "asymmetry": 0.47, "isotope": "93Nb", "quadrupole_coupling_size_MHz": 34.3, "highest_NQR_line_MHz": 5.61}, "Ir1": {"Vzz_1e21_V_per_m2": 13.7, "asymmetry": 0.0, "Vzz_axis": "along c (towards a neighbouring Ir)", "isotope": "191Ir", "quadrupole_coupling_size_MHz": 270, "highest_NQR_line_MHz": 135}, "Ir2": {"Vzz_1e21_V_per_m2": 2.58, "asymmetry": 0.0, "Vzz_axis": "along c (towards a neighbouring Ir)", "isotope": "191Ir", "quadrupole_coupling_size_MHz": 50.9, "highest_NQR_line_MHz": 25.4}, "Zn": {"Vzz_1e21_V_per_m2": 3.12, "asymmetry": 0.67, "isotope": "67Zn", "quadrupole_coupling_size_MHz": 9.21, "highest_NQR_line_MHz": 2.57}}}, "ground_state": {"method": "r²SCAN", "program": "dft", "energy_above_hull_meV_per_atom": 0, "magnetic_order": "none"}, "notes_on_the_results": {"notes": ["By Löwdin's projections in the DFT code, Ir1's d orbitals hold 8.21 electrons, and dxy + dx²−y² − (dxz + dyz)/2 − dz² is +0.01, with z along the axis of Vzz; Ir2's d orbitals hold 8.02 electrons, and dxy + dx²−y² − (dxz + dyz)/2 − dz² is +0.11, with z along the axis of Vzz. These counts move charge from anions to cations, so they compare only between sites with like neighbours, and to about 0.03 electron. A positive imbalance makes Vzz more positive, but uneven p orbitals, which aren't counted, often outweigh it.", "The gradient at Ir1 and Ir2 is less sure than the known error says.", "At Nb and Zn, a coarser mesh of k-points may change the gradient by up to a quarter, or by 0.04 × 10²¹ V/m² where it is small."]}, "run_times": {"this_property": ["r²SCAN single point with electric field gradients (9 atoms, 3,388 k-points): 47 s on 4 vCPUs (Intel Xeon).", "r²SCAN single point with electric field gradients on a coarser k-mesh as a check (9 atoms, 1,782 k-points): 45 s on 4 vCPUs (Intel Xeon).", "r²SCAN single point (9 atoms, 833 k-points): 36 s on 4 vCPUs (AMD EPYC).", "Together these used 8.5 vCPU-minutes."]}}